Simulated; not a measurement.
{"formula": "Ca3SiAs4", "space_group": "Pnma", "property": "relaxed structure and formation energy", "method": {"name": "r²SCAN", "program": "dft", "known_error": "On compounds other than oxides and halides in our tests, it missed measured formation enthalpies by 0.06 eV per atom and volumes by 1.6% on average. Its competing phases and elements may have used any of our builds. Put on one zero, their energies agreed within 0.13 meV per atom in nine of ten, but about one magnetic run in fifty ended in another state."}, "notes": ["A learned potential took the relaxation's first steps, and DFT finished it. No distortion of lower symmetry was looked for, except any that an order of spins or orbitals brings, so the crystal may be unstable against one.", "The hull is built from a list of measured and predicted phases of these elements, in the same method. Most of those were relaxed by a learned potential and then loosely by DFT, which in a few left the potential's cell as it was.", "A label such as Ca1 counts that element's sites, in the structure's order.", "The formation energy is relative to fcc Ca, diamond Si and black As (not its usual form).", "Our list of phases has no other structure of this formula, so none was compared.", "The gap in r²SCAN is typically 20 to 30% too narrow, by our tests."], "values": {"formation_energy_eV_per_atom": -0.953, "energy_above_hull_meV_per_atom": 90, "cohesive_energy_eV_per_atom": 3.75, "band_gap_eV": 1.44, "gap_is_direct": false, "least_direct_gap_eV": 1.48, "density_g_per_cm3": 3.85, "volume_Å3_per_atom": 24.18, "magnetic_order": "none", "dimensions_of_bonding": 3, "is_polar": false, "nearest_neighbours_Å": {"Si–As": 2.27, "Ca–As": 2.9}, "neighbours": {"Ca1": "7 As at 2.90 to 3.24 Å", "Ca2": "7 As at 2.92 to 3.52 Å and 1 Si at 3.47 Å [1 more As at 3.92 Å]", "Si": "4 As (1 at 2.27, 1 at 2.34 and 2 at 2.39 Å) [SiAs₄, with angles of 93, 114, 115 and 123°]", "As1": "1 Si at 2.34 Å and 6 Ca at 3.02 to 3.52 Å", "As2": "1 Si at 2.27 Å and 5 Ca (1 at 2.90 and 4 at 2.92 Å)", "As3": "1 Si at 2.39 Å, 1 As at 2.53 Å (Si–As–As 120°) and 5 Ca at 3.07 to 3.40 Å"}, "shortest_distances_of_other_pairs_Å": {"Ca–Si": 3.39, "Ca–Ca": 3.82}, "lowest_mixture_of_other_formulas": [{"formula": "Ca3Si2As4", "space_group": "P2_1/c", "share_of_atoms": 0.562, "formation_energy_eV_per_atom": -0.988, "structure_is_from": "the Materials Project"}, {"formula": "CaAs", "space_group": "P-62m", "share_of_atoms": 0.312, "formation_energy_eV_per_atom": -1.288, "structure_is_from": "the Materials Project"}, {"formula": "CaAs3", "space_group": "P-1", "share_of_atoms": 0.125, "formation_energy_eV_per_atom": -0.675, "structure_is_from": "the Materials Project"}], "energy_above_that_mixture_meV_per_atom": 90}, "structure": {"cell": {"a": 8.023, "b": 10.215, "c": 9.441}, "sites": [["Ca", "4c", 0.1563, 0.25, 0.0838], ["Ca", "8d", 0.0435, 0.5519, 0.3092], ["Si", "4c", 0.2618, 0.25, 0.5445], ["As", "4c", 0.0314, 0.25, 0.3921], ["As", "4c", 0.1967, 0.25, 0.7789], ["As", "8d", 0.1386, 0.5445, 0.9581]], "relaxed_in": "r²SCAN", "before_relaxation": {"source": "a calculated one from the Alexandria database", "space_group": "Pnma", "cell": {"a": 8.071, "b": 10.262, "c": 9.484}, "sites": [["Ca", "4c", 0.1562, 0.25, 0.0876], ["Ca", "8d", 0.0406, 0.5529, 0.3115], ["Si", "4c", 0.2642, 0.25, 0.5464], ["As", "4c", 0.0311, 0.25, 0.394], ["As", "4c", 0.1972, 0.25, 0.7828], ["As", "8d", 0.1401, 0.5437, 0.9572]]}}, "notes_on_the_results": {"notes": ["Through its 7 As, Ca1 shares faces with 6 Ca, edges with 2 Ca and 1 Si, and corners with 8 Ca and 5 Si. Through its 7 As, Ca2 shares faces with 4 Ca, edges with 4 Ca and 3 Si, and corners with 10 Ca and 1 Si. Through its 4 As, Si shares edges with 7 Ca, and corners with 7 Ca.", "No moments survive from a start with parallel spins.", "The band gap is indirect, from a point near k = (0.34, 0, 0) to Γ. At their nearest, the two edges' k-points lie 0.27 Å⁻¹ apart. The least direct gap lies at Γ. Here k is in the reciprocal axes of the conventional cell."]}, "run_times": {"relaxation_and_ground_state": ["The learned potential PET-MAD, first guess at the structure, which DFT may not use (32 atoms): 10 s on 4 vCPUs (AMD EPYC).", "r²SCAN single point, 2 runs (32 atoms): 13 s (54 k-points) and 14 s (3×3×3 k-mesh, spin-polarised) on 16 vCPUs (AMD EPYC).", "r²SCAN relaxation (32 atoms, 3×3×3 k-mesh, 7 steps): 17 s on 16 vCPUs (AMD EPYC).", "r²SCAN single point with band energies, 3 runs (32 atoms, 3×3×3 k-mesh): from 16 s (bands at 7 k-points) to 56 s (bands at 48 k-points) on 16 vCPUs, summing to 93 s.", "Together these used 37 vCPU-minutes."]}}